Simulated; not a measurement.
{"formula": "Ba3CaSb2O9", "space_group": "P-3m1", "property": "electronic permittivity and Born charges", "method": {"name": "HSE06 perturbation theory, with the ions held, on the structure from r²SCAN", "program": "dft", "known_error": "In our tests of HSE06 on 19 crystals without moments, the electronic permittivity was typically 2% from the measured one, and at worst 35% too low."}, "notes": ["The indices and the reflectance, at normal incidence, hold well below the gap and above the vibrations, and the polarisability is by Clausius and Mossotti's relation. A single permittivity is a mean over directions, and the single index and the reflectance follow from the mean electronic permittivity. The principal indices are listed lowest first, and the birefringence is their spread.", "Tensors have x along a and y in the plane of a and b, and a Born tensor is that of the atom at its site's listed position, with a row for each direction of the field. An element's sites are numbered in the structure's order.", "The structure's stability wasn't tested in HSE06.", "The values leave out spin–orbit coupling.", "The remaining notes are on the crystal's structure and ground state.", "The gap in r²SCAN is typically 20 to 30% too narrow, by our tests."], "caution": "The crystal's structure or ground state is in some doubt; see the notes after the results.", "values": {"electronic_permittivity": 3.89, "refractive_index": 1.97, "principal_refractive_indices": [1.969, 1.973, 1.973], "birefringence": 0.005, "reflectance_below_the_gap": 0.107, "electronic_polarisability_Å3_per_formula_unit": 25.6, "electronic_permittivity_tensor": [[3.89, 0, 0], [0, 3.89, 0], [0, 0, 3.88]], "born_charges_e": [{"site": "Ba1", "mean": 2.69, "tensor": [[2.81, 0, 0], [0, 2.81, 0], [0, 0, 2.46]]}, {"site": "Ba2", "mean": 2.76, "tensor": [[2.71, 0, 0], [0, 2.71, 0], [0, 0, 2.85]]}, {"site": "Ca", "mean": 2.75, "tensor": [[2.61, 0, 0], [0, 2.61, 0], [0, 0, 3.03]]}, {"site": "Sb", "mean": 4.9, "tensor": [[5.03, 0, 0], [0, 5.03, 0], [0, 0, 4.63]]}, {"site": "O1", "mean": -2.46, "tensor": [[-1.77, 0, 0], [0, -3.35, -1.03], [0, -0.92, -2.25]]}, {"site": "O2", "mean": -2.23, "tensor": [[-2.31, 0.19, -0.26], [0.19, -2.1, 0.15], [-0.36, 0.21, -2.28]]}]}, "structure": {"cell": {"a": 5.894, "c": 7.279}, "sites": [["Ba", "1a", 0, 0, 0], ["Ba", "2d", "1/3", "2/3", 0.3402], ["Ca", "1b", 0, 0, 0.5], ["Sb", "2d", "1/3", "2/3", 0.8348], ["O", "3e", 0.5, 0, 0], ["O", "6i", 0.1756, 0.8244, 0.6875]], "relaxed_in": "r²SCAN", "starting_structure": "a calculated one from the Alexandria database"}, "ground_state": {"method": "r²SCAN", "program": "dft", "energy_above_hull_meV_per_atom": 7, "magnetic_order": "none"}, "notes_on_the_results": {"notes": ["The remaining notes are on the crystal's structure and ground state.", "The crystal lies 7 meV per atom above another structure of this formula, a measured one (COD 2104082) in space group C2/c."]}, "run_times": {"this_property": ["HSE06 single point (15 atoms, 18 k-points): 10 s on 16 vCPUs (Intel Xeon).", "HSE06 DFPT permittivity and Born charges with their ground state (15 atoms, 18 k-points, further k-points of its own for the field's response): 50 s on 16 vCPUs (AMD EPYC).", "Together these used 16 vCPU-minutes."]}}